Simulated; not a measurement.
{"formula": "MnCO3", "space_group": "R-3c", "property": "the thermal expansion, the Grüneisen parameter, and the volume and bulk modulus when warm", "method": {"name": "quasi-harmonic phonons, starting from the crystal as relaxed in r²SCAN+U (U = 1.7 eV on Mn)", "program": "The DFT code; the learned potential PET-OMat", "settings": {"functional": "PBEsol", "axes": false}, "run_in": "PBEsol", "by_quantity": ["bulk modulus: PBEsol, Reuss's bound at 300 K, on the crystal relaxed again in that", "Grüneisen parameter: PBEsol, quasi-harmonic to first order, at 300 K, on the crystal relaxed again in that", "heat capacity: PBEsol, quasi-harmonic to first order, at constant pressure, with the electrons' part, if any, at 300 K, on the crystal relaxed again in that", "linear thermal expansion: PBEsol, quasi-harmonic to first order, at 300 K, on the crystal relaxed again in that; a mean over directions", "mean linear thermal expansion: PBEsol, quasi-harmonic to first order, on the crystal relaxed again in that; a mean over directions"], "in_general": "Phonons at a few wavevectors are calculated with the crystal pulled and pushed, after relaxing it in the chosen functional. Grüneisen's relation gives the expansion, at the volume of 0 K. Further anharmonicity and magnetic disorder are left out. For 50 simple crystals at 300 K, PBEsol and r²SCAN were typically 5–10% off measurement, and one time in ten a quarter off (Adachi, 2009; Corruccini and Gniewek, 1961; others). The DFT code gives the forces and stresses. Our own scripts take the compliance and the phonons by finite differences, and sum over the modes. Learned potentials, on structures that they relaxed, usually guide the choice of wavevectors and swelling.", "caveats": ["Learned potentials only chose its wavevectors and screened its stability.", "Here the full approximation takes each frequency as a straight line in the strain. In our test on seven cubic crystals, a fifth to a third of its rise over the first-order value came from that simplification.", "This first-order formula was chosen here over the full quasi-harmonic one because it matched measured expansions better, and this crystal may have been among those compared."]}, "structure": {"cell": {"a": 4.788, "c": 15.629}, "sites": [["Mn", "6b", 0, 0, 0], ["C", "6a", 0, 0, 0.25], ["O", "18e", 0.2686, 0, 0.25]], "relaxed_in": "r²SCAN+U (U = 1.7 eV on Mn)", "starting_structure": "a measured one from the Crystallography Open Database"}, "values": {"mean_linear_thermal_expansion_at_300_K_by_PBEsol_in_10⁻⁶/K": 11.0, "mean_linear_thermal_expansion_from_300_to_1000_K_by_PBEsol_in_10⁻⁶/K": 12.3, "mean_Grüneisen_parameter_at_300_K_by_PBEsol": 1.24, "thermal_pressure_coefficient_at_300_K_by_PBEsol_in_MPa/K": 3.29, "Reuss_bulk_modulus_at_300_K_by_PBEsol_in_GPa": "97.4 (and 102.7 at 0 K without vibrations)", "heat_capacity_at_constant_pressure_at_300_K_by_PBEsol_in_J/(K·mol_of_atoms)": 16.3, "volume_at_300_K_with_vibrations_by_PBEsol_in_Å³_per_atom": "10.14 (and 9.99 without them)", "mean_linear_thermal_expansion_at_300_K_in_the_full_quasi-harmonic_approximation_by_PBEsol_in_10⁻⁶/K": 11.6, "share_of_the_positive_part_of_the_expansion_at_300_K_that_modes_with_a_negative_Grüneisen_parameter_cancel_by_PBEsol_in_%": 1}, "notes_on_the_results": {"notes": ["Thermal expansion, quasi-harmonic to first order, in the DFT code with PBEsol, after relaxing the crystal again in that method, to 9.99 Å³ per atom. Its largest moment there is 4.11 μB, where r²SCAN+U gave 4.31. The phonons are frozen waves at one special wavevector, in a supercell of 20 atoms, with the crystal pulled and pushed by up to 0.8%. The wavevectors were chosen by the learned potential PET-OMat, which gives 11.5 × 10⁻⁶/K for the mean coefficient, on a structure that the potential relaxed and DFT didn't. In our tests such a set typically missed a denser one's mean coefficient by 1%, and one time in ten by 4%.", "At 300 K the mean linear coefficient is 11.0 × 10⁻⁶/K. The mean coefficient is 5.1 at 100 K, 9.5 at 200 K, 11.7 at 400 K, 12.1 at 500 K, 12.5 at 700 K, 12.8 at 1000 K and 12.9 at 1300 K, and averages 12.3 from 300 to 1000 K. The modes and the stiffness are kept as at 0 K, so a real crystal's coefficient usually rises further when hot.", "At 300 K the coefficient is the mean Grüneisen parameter, 1.24, times the heat capacity, 2.66 J/(K cm³), over three times the bulk modulus, 99.6 GPa by Reuss's bound, all at the volume that zero-point motion gives at 0 K. The first two multiply to the thermal pressure coefficient, by which the pressure rises at fixed volume: 3.29 MPa/K. The full quasi-harmonic approximation, which lets the crystal soften as it swells, gives 11.6 × 10⁻⁶/K, and in insulators tends to overshoot. Here the full approximation takes each frequency as a straight line in the strain. In our test on seven cubic crystals, a fifth to a third of its rise over the first-order value came from that simplification.", "The lowest third of the modes, at 160 cm⁻¹ on average and with 51% of their kinetic energy on Mn, have a Grüneisen parameter of 0.93, and add 4.1 × 10⁻⁶/K to the mean coefficient. For the middle third (356 cm⁻¹, 83% on O) those are 1.92 and 6.9, and for the highest (1079 cm⁻¹, 54% on O) 0.09 and 0.1. In our test, a finer set of wavevectors typically moved such a parameter by under 0.1, but by up to 0.4, and a frequency by up to 6%. Modes with a negative Grüneisen parameter cancel under 1% of what the rest adds.", "Zero-point motion changes the static crystal's volume by +0.85%, and warming to 300 K by a further +0.60%, which makes 10.14 Å³ per atom. That takes the bulk modulus from the static crystal's 102.7 GPa to 97.4. The heat capacity at 300 K is 16.1 J/(K·mol of atoms) at constant volume, and 16.3 at constant pressure.", "The calculated modes' frequencies follow, in cm⁻¹ at the volume of 0 K, with each one's Grüneisen parameter under an even pressure in brackets. At q = (1/2, 0, 1/2): 2 × 120 (0.28), 2 × 125 (1.26), 2 × 164 (0.98), 2 × 177 (0.68), 2 × 213 (1.48), 2 × 232 (1.72), 2 × 270 (2.74), 2 × 280 (2.25), 2 × 326 (1.85), 2 × 672 (0.24), 2 × 686 (0.27), 2 × 799 (−0.25), 2 × 1055 (0.20), 2 × 1398 (0.30), 2 × 1460 (0.26). Here q is in the reciprocal axes of the conventional cell.", "In DFT the crystal is stable at the wavevectors that were calculated, near the volume that zero-point motion gives it, and hasn't been tested elsewhere. It is stable throughout the zone in the learned potential PET-OMat, on a structure that the potential relaxed and DFT didn't. Left out are defects, melting and other changes of phase, and any anharmonicity beyond the modes' shift with strain. The spins keep their order at 0 K, so what its loss does to the volume, which makes Invar and other magnets shrink, is left out too."], "on_the_method": {"caveats": ["The wavevectors were chosen by the learned potential PET-OMat, which gives 11.5 × 10⁻⁶/K for the mean coefficient, on a structure that the potential relaxed and DFT didn't. In our tests such a set typically missed a denser one's mean coefficient by 1%, and one time in ten by 4%.", "For the middle third (356 cm⁻¹, 83% on O) those are 1.92 and 6.9, and for the highest (1079 cm⁻¹, 54% on O) 0.09 and 0.1. In our test, a finer set of wavevectors typically moved such a parameter by under 0.1, but by up to 0.4, and a frequency by up to 6%."]}}, "run_times": {"this_calculation": ["PBEsol single point, 12 runs (10 atoms, spin-polarised): from 8 s (245 k-points) to 21 s (432 k-points) on 4 vCPUs (Intel Xeon), summing to 2.0 min.", "PBEsol single point, 16 runs (20 atoms, 128 k-points, spin-polarised): 14 to 37 s each on 16 vCPUs, summing to 6.9 min.", "PBEsol relaxation (10 atoms, 108 k-points, spin-polarised, 5 steps): 30 s on 4 vCPUs (Intel Xeon).", "The learned potential PET-OMat, relaxation, and quasi-harmonic phonons in supercells (10-atom unit cell): 28 s on 4 vCPUs (Intel Xeon).", "Together these used 2.0 vCPU-hours."]}}